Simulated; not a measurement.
{"formula": "RbMgInP2", "space_group": "C2/m", "property": "spin–orbit splittings at the band edges", "method": {"name": "r²SCAN with spin–orbit coupling", "program": "dft", "known_error": "In our tests on 11 semiconductors with no atom heavier than tellurium, r²SCAN's split-off energies were typically 5% under the measured ones (in Carrier and Wei, arXiv:cond-mat/0403409), while its gaps are usually too narrow, and its spin splittings have had only one test against measurement (Sakano et al., arXiv:1205.3005)."}, "notes": ["The bands, and so the gap, were made self-consistent with spin–orbit coupling, with no atom moved.", "The crystal has an inversion, which with time reversal keeps every level twofold, so no band's spins are split.", "Coordinates of k are in the reciprocal axes of the conventional cell.", "The remaining notes are on the crystal's structure and ground state.", "The gap in r²SCAN+rVV10 is typically 20 to 30% too narrow, by our tests."], "values": {"r²SCAN_gap_without_the_coupling_eV": 1.45, "r²SCAN_gap_with_the_coupling_eV": 1.45, "valence_top_at": "zone-boundary point k = (0, 0, 0.5)", "conduction_bottom_at": "Γ", "valence_spin_splitting_meV": 0, "valence_spin_splitting_coefficient_α_eV_Å": 0, "conduction_spin_splitting_meV": 0, "conduction_spin_splitting_coefficient_α_eV_Å": 0}, "structure": {"cell": {"a": 13.639, "b": 4.283, "c": 9.779, "beta": 98.44}, "sites": [["Rb", "4i", 0.1535, 0, 0.1542], ["Mg", "4i", 0.1824, 0, 0.5669], ["In", "4i", 0.4503, 0, 0.3163], ["P", "4i", 0.1227, 0, 0.8044], ["P", "4i", 0.3706, 0, 0.5628]], "relaxed_in": "r²SCAN+rVV10", "starting_structure": "a calculated one from the Alexandria database"}, "ground_state": {"method": "r²SCAN+rVV10", "program": "dft", "energy_above_hull_meV_per_atom": 15, "magnetic_order": "none"}, "notes_on_the_results": {"notes": ["Without the coupling, neither edge is a threefold level that lies clear of the other bands, so no split-off energy is given."]}, "run_times": {"this_property": ["r²SCAN single point, 2 runs (10 atoms): 11 s (36 k-points) and 20 s (144 k-points) on 4 vCPUs (Intel Xeon).", "r²SCAN single point with band energies (10 atoms, 36 k-points, bands at 86 k-points): 4 s on 16 vCPUs (AMD EPYC).", "r²SCAN single point with band energies (10 atoms, 36 k-points, bands at 30 k-points): 13 s on 4 vCPUs (Intel Xeon).", "r²SCAN+SOC single point with band energies (10 atoms, 36 k-points, with a search for the band edges over many further k-points): 8 s on 16 vCPUs (Intel Xeon).", "Together these used 6.1 vCPU-minutes."]}}